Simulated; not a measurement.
{"formula": "Na3SiSe4", "space_group": "P2_1/c", "property": "point defect", "of": {"defect": "Na vacancy", "site": ["Na", "4e", 0.4278, 0.6118, 0.4788]}, "method": {"name": "r²SCAN+rVV10 supercell at one k-point, searched from several starting structures in PBEsol, corrected for its size, and set against HSE06's band edges", "program": "VASP 6.6.1, with our DFT code for the band edges and the permittivity, and pydefect 0.10.1 for the correction", "known_error": "This sort of defect wasn't checked systematically, but donors' levels deeper than 0.1 eV were 0.4 eV from measured ones on average, and anion vacancies' 0.6 eV, and localised holes were up to 0.8 eV too deep; formation energies were 0.5 eV off for Schottky and Frenkel pairs, nearly all in halides, and a like calculation of neutral oxygen vacancies was 0.8 eV off."}, "notes": ["Charges from +3 to −1 were calculated, in a supercell of 128 atoms whose images lie 14.4 Å apart. There, at one mean-value k-point, away from Γ, VASP relaxed twelve defect structures with PBEsol, and then, with r²SCAN+rVV10, the best at each charge that the defect held. A relaxation stops, often at its first step in the second functional, once it is predicted to gain under 4 meV more in the first or 8 meV in the second, and that gain is counted. One that runs out of steps may have up to 50 meV left. The size correction (after Kumagai and Oba) uses a static permittivity of 8.1 to 8.5 by axis. Of three sites it is on the one that is lowest at a charge of +1, by 0.11 and 0.13 eV in PBEsol. Its other charges were started only there, and on another site its levels may differ. Of the six sites that Na has, only three were calculated.", "The remaining notes are on the crystal's structure and ground state.", "The gap in r²SCAN+rVV10 is typically 20 to 30% too narrow, by our tests."], "caution": "Some of these results are doubtful; see the notes after them.", "values": {"host_band_gap_eV": 2.73, "stable_charges": [0, -1], "further_charges_may_be_stable": true, "transition_levels": [{"charges": "0/-1", "above_valence_band_eV": 1.0, "below_conduction_band_eV": 1.74, "kind": "hole localised at the defect"}], "formation_energy_with_fermi_level_at_valence_band_top_eV": {"0": 0.89, "-1": 1.89}, "formation_energy_with_fermi_level_in_mid_gap_eV": 0.52, "growth_for_these_energies": {"favours_the_defect": "most", "chemical_potentials_from_elements_at_0_K_eV": {"Na": -2.09}, "in_equilibrium_with": ["elemental Se", "solid Na₄SiSe₄ (structure by analogy)", "solid Na₂SiSe₃ (structure by analogy)"]}, "unpaired_electrons": {"0": 1, "-1": 0}, "capture_of_a_carrier": {"charge_before": 0, "captures": "electron", "zero_phonon_line_eV": 1.74, "relaxation_energy_eV": 0.51, "mean_phonon_energy_meV": 32, "huang_rhys_factor": 16.2, "classical_barrier_to_nonradiative_capture_eV": 0.73, "emission_peak_if_radiative_eV": 1.22, "emission_width_at_300_K_eV": 0.41}}, "structure": {"cell": {"a": 7.256, "b": 16.859, "c": 13.624, "beta": 98.96}, "sites": [["Na", "4e", 0.0137, 0.202, 0.2848], ["Na", "4e", 0.0537, 0.5505, 0.7185], ["Na", "4e", 0.2468, 0.0659, 0.5004], ["Na", "4e", 0.2972, 0.6703, 0.9913], ["Na", "4e", 0.4278, 0.6118, 0.4788], ["Na", "4e", 0.4272, 0.1727, 0.7675], ["Si", "4e", 0.1128, 0.2243, 0.0277], ["Si", "4e", 0.3923, 0.5265, 0.231], ["Se", "4e", 0.058, 0.1812, 0.6365], ["Se", "4e", 0.1403, 0.6808, 0.5753], ["Se", "4e", 0.139, 0.5662, 0.1266], ["Se", "4e", 0.1975, 0.1077, 0.1177], ["Se", "4e", 0.3233, 0.0323, 0.8674], ["Se", "4e", 0.3362, 0.2341, 0.4431], ["Se", "4e", 0.4072, 0.5431, 0.8469], ["Se", "4e", 0.4791, 0.1512, 0.2202]], "relaxed_in": "r²SCAN+rVV10", "starting_structure": "a calculated one from the Materials Project"}, "ground_state": {"method": "r²SCAN+rVV10", "program": "our DFT code", "energy_above_hull_meV_per_atom": 1, "magnetic_order": "none"}, "notes_on_the_results": {"notes": ["Aligned by the mean electrostatic potential, HSE06's valence-band top lies 0.35 eV below r²SCAN+rVV10's, and its conduction-band bottom 0.35 eV above r²SCAN+rVV10's, whose gap is 2.04 eV with the supercell's settings. Unless it is said below, a deep level stays put while those edges move, so its depth changes by that edge's shift.", "At the level (0/−1) the hole is localised on a bonded pair of Se that were 2.39 Å apart. Its energy is taken from the orbital that it empties, in the distorted cell with that orbital filled, since r²SCAN would spread it out, and moves with the valence-band top from r²SCAN to HSE06. It isn't known whether the defect can turn positive, since no starting structure put a second hole into the first one's distortion.", "At a charge of −1, its 6 nearest Se (at first 2.88 to 3.20 Å away) move by up to 0.2 Å outwards and 0.1 Å inwards. At a charge of 0 the defect has the localised hole. It is shared by two Se that were already bonded, and hold 45% and 29% of its orbital. Their bond shortens from 2.39 to 2.30 Å. The first Se's bond to Si, of 2.34 Å, lengthens by 0.07 Å, and its bond to Na, of 3.05 Å, lengthens by 0.20 Å.", "At a charge of 0 the defect can capture an electron from the conduction-band bottom, which frees 1.74 eV. The atoms then move, by 3.7 amu^½ Å in mass-weighted distance, and give 0.51 eV to phonons, so the emission peaks at 1.22 eV. Of that relaxation, 0.14 eV is the correction for the cell's size, mostly for the ions' polarisation beyond it. The motion and its forces are only those within the cell. By the forces that set off that motion, the phonons' mean energy is 32 meV, and so the Huang–Rhys factor is 16. That makes the band 0.30 eV wide at half its height in the cold, and 0.41 eV at 300 K. The two states' parabolas cross 0.73 eV up, which is the classical barrier to capture without light. Any error in HSE06's gap passes into these energies. Stiff modes rule the phonons' mean energy, so the Huang–Rhys factor is a lower bound. The electron is taken from its band's edge, though by this method it first traps itself in this crystal, by 1.06 eV, which would lower the zero-phonon line by as much. In our tests in GaN, this method's emission peaks were 0.15 to 0.9 eV too low.", "By this method a hole also traps itself in the perfect crystal, by 0.31 eV, so no more than the rest of its depth binds it to the defect.", "With the Fermi level less than 0.84 eV below the conduction-band bottom its energy is below zero, so it would form until it had pushed the Fermi level back.", "HSE06 often makes so wide a gap too narrow, by a few tenths of an eV or, in the widest, by over 2 eV, so levels may lie further from one edge or both than is given, and one just inside the true gap may be missed. The edges' error also passes into the formation energies of charged states, and of those with a shallow or localised carrier."]}, "run_times": {"this_property": ["Our DFT code, r²SCAN single point, 2 runs (64 atoms): 12 s (8 k-points) and 80 s (36 k-points) on 16 vCPUs.", "Our DFT code, r²SCAN single point with band energies, 3 runs (64 atoms): from 56 s (16 k-points, bands at 4 k-points) to 1.8 min (8 k-points, bands at 34 k-points) on 16 vCPUs (Intel Xeon), summing to 4.2 min.", "Our DFT code, HSE06 single point with band energies (64 atoms, 3 k-points, bands at 2 k-points): 11 min on 32 vCPUs (Intel Xeon).", "Our DFT code, r²SCAN DFPT Γ-point phonons, permittivity and Born charges with their ground state (64 atoms, 12 k-points, further k-points of its own for the field's response): 11 min on 16 vCPUs (AMD EPYC).", "pydefect, finite-size charge corrections, 29 runs: 2 to 7 s each on 4 vCPUs, summing to 1.7 min.", "Its runs, timed or not, include those on the perfect crystal, and any on an element, but not those behind its hull of competing phases."]}}